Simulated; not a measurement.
{"formula": "K2NiSb2", "space_group": "Cmcm", "property": "orbital make-up of the electronic states", "method": {"name": "r²SCAN+rVV10, with Löwdin's projections of the states", "program": "our DFT code", "known_error": "In our tests on 61 crystals, our DFT code and VASP agreed within 0.05 eV on a centre and 1 point on a share nine times in ten, but another choice of orbitals often changes a share by 10 to 60% of itself, and typically moves a centre by 0.1 eV, or by 0.3 for an early metal's d and 0.7 for a metal's p."}, "notes": ["Our DFT code projects the states on free atoms' orbitals, made orthogonal by Löwdin's method, and our own script averages over energy, so counts and shares are approximate.", "A shell's centre is the mean energy of the middle 80% of its filled states, over all its element's atoms, and its marks are the means around their 10% and 90% points. Its count includes its share of the bonds, so a formally empty shell has one too.", "Energies are from the valence-band top, and states are counted down to −12 eV, or −17 for K 3p, Sb 5s and Sb 5p. A shell may have gaps between its marks, so its centre is a mean and needn't be a level. Weight in a distant band can pull a mark far out, and the centre too.", "The shares of the highest filled and the lowest empty state are means over any states that are degenerate with them. Those within 0.3 eV can differ, since a flatter band nearby can outweigh that state.", "The rest of the states lies in shells that aren't named, such as most elements' outer s, or in no orbital, as between the atoms. Most metals' empty p shells aren't projected on, so their neighbours' counts and shares take in part of that weight.", "These states are calculated without spin–orbit coupling, which would split Sb 5p.", "The remaining notes are on the crystal's structure and ground state.", "Without spin–orbit coupling, a narrow gap in r²SCAN+rVV10 of a compound of Sb, Te, Hg or Tl can be too wide as well as too narrow."], "values": {"filled_shells": {"K 3p": {"electrons_per_atom": 6.0, "centre_eV": -15.13, "lower_mark_eV": -15.4, "upper_mark_eV": -14.8}, "Ni 3d": {"electrons_per_atom": 9.0, "centre_eV": -1.23, "lower_mark_eV": -2.6, "upper_mark_eV": -0.4}, "Sb 5s": {"electrons_per_atom": 1.7, "centre_eV": -9.22, "lower_mark_eV": -11.0, "upper_mark_eV": -6.2}, "Sb 5p": {"electrons_per_atom": 3.9, "centre_eV": -2.53, "lower_mark_eV": -4.8, "upper_mark_eV": -0.8}}, "shares_within_0.3_eV_of_the_valence_band_top_percent": {"Ni 3d": 76, "Sb 5p": 19, "the rest": 5}, "shares_within_0.3_eV_of_the_conduction_band_bottom_percent": {"Sb 5p": 67, "Sb 5s": 10, "Ni 3d": 5, "the rest": 18}, "shares_of_the_highest_filled_state_percent": {"Ni 3d": 89, "Sb 5p": 8, "the rest": 3}, "shares_of_the_lowest_empty_state_percent": {"Sb 5p": 62, "Sb 5s": 16, "Ni 3d": 1, "the rest": 22}}, "structure": {"cell": {"a": 7.091, "b": 13.982, "c": 6.12}, "sites": [["K", "4c", 0, 0.1979, 0.25], ["K", "4c", 0, 0.6064, 0.25], ["Ni", "4a", 0, 0, 0], ["Sb", "8g", 0.1978, 0.8982, 0.25]], "relaxed_in": "r²SCAN+rVV10", "starting_structure": "a calculated one from the Alexandria database"}, "ground_state": {"method": "r²SCAN+rVV10", "program": "our DFT code", "energy_above_hull_meV_per_atom": 34, "magnetic_order": "none"}, "notes_on_the_results": {"notes": ["The highest energy at which K 3p holds most of the states is −14.83 eV, and the next band begins 3.55 eV above that."]}, "run_times": {"this_property": ["Our DFT code, r²SCAN+rVV10 single point with density of states (10 atoms, 5×5×5 k-mesh, 9×9×9 k-mesh for the density of states): 28 s on 16 vCPUs (Intel Xeon)."]}}